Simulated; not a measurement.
{"formula": "Zr4CAs2N", "space_group": "P-3m1", "property": "plasma frequency and Fermi velocity", "method": {"name": "r²SCAN", "program": "The DFT code and BoltzTraP2 26.3.1", "known_error": "In our tests on 28 metals, its plasma frequencies missed the measured ones by 13% in the median and were mostly too high, most of all in the magnets Fe and FeSn, at 1.7 and 2.6 times the measured."}, "notes": ["BoltzTraP2 interpolated the bands from 518 irreducible k-points. The sums over the Fermi surface are at 300 K, without spin–orbit coupling. The plasma frequency is Drude's, unscreened. All electrons are taken to have one mean free path λ, which isn't calculated. Correlations that make electrons heavier are left out."], "values": {"plasma_frequency_eV": 3.67, "rms_fermi_velocity_1e5_m_per_s": 4.77, "resistivity_times_mean_free_path_1e-16_ohm_m2": 18.0, "lowest_plasma_frequency_eV": 2.55, "highest_plasma_frequency_eV": 4.11, "resistivity_times_mean_free_path_along_best_axis_1e-16_ohm_m2": 14.7, "resistivity_times_mean_free_path_along_worst_axis_1e-16_ohm_m2": 33.1}, "structure": {"cell": {"a": 3.471, "c": 12.402}, "sites": [["Zr", "2d", "1/3", "2/3", 0.101], ["Zr", "2d", "1/3", "2/3", 0.4029], ["C", "1a", 0, 0, 0], ["As", "2d", "1/3", "2/3", 0.7463], ["N", "1b", 0, 0, 0.5]], "relaxed_in": "r²SCAN", "starting_structure": "a calculated one from the Open Quantum Materials Database"}, "ground_state": {"method": "r²SCAN", "program": "dft", "energy_above_hull_meV_per_atom": 92, "magnetic_order": "none"}, "notes_on_the_results": {"notes": ["The plasma frequency is 4.11 eV in the ab plane and 2.55 along c, with a root mean square of 3.67. On their own k-mesh, these sums have 0.37 states per eV and atom at the Fermi level.", "The resistivity times λ is 14.7 × 10⁻¹⁶ Ω m² in the ab plane and 33.1 along c, with a harmonic mean of 18.0."]}, "run_times": {"this_property": ["r²SCAN single point with band energies (8 atoms, 450 k-points, bands at 77 k-points): 14 s on 4 vCPUs (Intel Xeon).", "r²SCAN single point with band energies, 4 runs (8 atoms, 450 k-points): from 5 s (bands at 182 k-points) to 34 s (bands at 518 k-points) on 16 vCPUs, summing to 61 s.", "BoltzTraP2, band interpolation and Boltzmann transport, 3 runs (8 atoms, 7 bands): from 5 s (77 irreducible k-points) to 8 s (518 irreducible k-points) on 4 vCPUs, summing to 18 s.", "Together these used 18 vCPU-minutes."]}}